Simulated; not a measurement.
{"formula": "La3YFe4O12", "space_group": "Pm", "property": "refractive index and optical absorption", "method": {"name": "r²SCAN+U by independent particles, moved to HSE06's gap, without excitons, local fields, phonons or spin–orbit coupling", "program": "dft", "known_error": "We have no test on magnets, and in our tests on 54 other crystals with direct gaps over 1.2 eV, it missed the refractive index measured below the gap by 3% on average."}, "notes": ["In a magnet one shift for all transitions is crude, and those within an ion's own shell, which colour many such crystals, are missing. r²SCAN+U misplaces the f levels of La, so the transitions from or to them are unreliable.", "The onsets share the error of HSE06's gap. In our tests on 44 magnetic insulators of 3d metals, HSE06 missed the measured gap, mostly an edge of absorption, by 0.7 eV on average, and was usually too wide.", "Coordinates of k are in the reciprocal axes of the conventional cell.", "The remaining notes are on the crystal's structure and ground state.", "In our tests on oxides, the gap in r²SCAN with a U missed measured ones by 0.5 eV on average, and was about as often too wide as too narrow.", "r²SCAN+U can choose the wrong magnetic order, or give one to a crystal that really has none."], "values": {"refractive_index_at_long_wavelengths": 2.22, "electronic_permittivity": 4.94, "refractive_index_at_589_nm": 2.3, "refractive_index_at_589_nm_by_polarisation": {"along b": 2.29, "at 26° from c": 2.31, "at 27° from a": 2.32}, "birefringence_at_long_wavelengths": 0.027, "birefringence_at_589_nm": 0.03, "abbe_number": 19, "onset_of_direct_absorption_at_1_per_μm_eV": 3.74, "onset_above_band_gap_eV": 0.1, "onset_of_direct_absorption_at_10_per_μm_eV": 3.95, "direct_absorption_at_589_nm_per_μm": 0, "efficiency_of_an_ideal_solar_cell_0.5_μm_thick_by_direct_absorption_percent": 0.5}, "structure": {"cell": {"a": 5.491, "b": 7.82, "c": 5.6, "beta": 90.28}, "sites": [["La", "1a", 0, 0, 0], ["La", "1a", 0.482, 0, 0.4927], ["La", "1b", 0.5008, 0.5, 0.5758], ["Y", "1b", 0.9776, 0.5, 0.0934], ["Fe", "2c", 0.4905, 0.2543, 0.0345], ["Fe", "2c", 0.9941, 0.2531, 0.539], ["O", "1a", 0.5683, 0, 0.0482], ["O", "1a", 0.9138, 0, 0.5571], ["O", "1b", 0.0713, 0.5, 0.497], ["O", "1b", 0.3842, 0.5, 0.0163], ["O", "2c", 0.2043, 0.2092, 0.2464], ["O", "2c", 0.2879, 0.21, 0.741], ["O", "2c", 0.7092, 0.2965, 0.3187], ["O", "2c", 0.7917, 0.305, 0.8344]], "relaxed_in": "r²SCAN+U (U = 2.5 eV on Fe)", "starting_structure": "a guess, made by putting other elements into another crystal's structure, and relaxing or resizing it with learned potentials"}, "ground_state": {"method": "r²SCAN+U", "program": "dft", "energy_above_hull_meV_per_atom": 12, "magnetic_order": "antiferromagnetic"}, "notes_on_the_results": {"notes": ["Every transition is moved up by 0.96 eV, which makes the least direct gap 3.64 eV, as in HSE06. That is also its band gap.", "The transition across r²SCAN+U's least direct gap, at the zone-boundary point k = (0.5, 0.5, 0), is weak: its Kane energy 2|p|²/m is 0.05 eV, as a mean over polarisations. The first transition at that point whose mean Kane energy is 1 eV or more lies 1.18 eV higher.", "The polarisations' onsets lie close together: their spread, from where one reaches 1 per μm to where all do, is 0.08 eV.", "Up to 11 eV, the mean ε₂, smoothed, has peaks of 2.6 at 4.2 eV, 8.2 at 5.1 eV and 5.7 at 10.0 eV."]}, "run_times": {"this_property": ["HSE06 single point with band energies (20 atoms, 36 k-points, bands at 7 k-points, spin-polarised): 2.0 min on 16 vCPUs (AMD EPYC).", "r²SCAN+U single point with independent-particle optics, 2 runs (20 atoms, 150 k-points, spin-polarised): 2.5 min (1 k-point for the optics, 92 empty bands) and 39 min (116 empty bands) on 16 vCPUs (AMD EPYC).", "Together these used 12 vCPU-hours."]}}